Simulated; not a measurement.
{"step": "SiF(CH3)3* → Si(CH3)3* + F*", "face": "W(110)", "about": "Part of a network of reactions for the thermal atomic layer deposition of W on itself. The slab was cut from the crystal at rev-vdW-DF2's lattice (a = 3.172 Å), and is 6.7 Å thick, with its lowest 50% of atoms held. In rev-vdW-DF2's tests of this slab with Cl, CO and an adatom, a finer k-mesh than the energies' moved an energy of adsorption by up to 0.04 eV (2.1%), a wider cell (where the site was the same) by 0.010 eV (0.5%), and more held layers by 0.02 eV (0.8%), where the percentages are of those energies' mean size.", "method": "Plane-wave PAW DFT in our DFT code. rev-vdW-DF2 made the structures and vibrations, from starts that learned potentials proposed, and r²SCAN+rVV10, optB88-vdW and RPBE are single points on those structures. optB88-vdW is close kin to rev-vdW-DF2, so their agreement shows little, and RPBE has no dispersion, so it binds large fragments too weakly. A star marks what is adsorbed. Each fragment is alone in its cell on a clean face, where a film that grows is crowded and rough. Energies are electronic, with no zero-point energy unless they say so. The slab is W64, with its lowest 32 atoms held, in a cell of 1.14 nm² by 25 Å, with a dipole correction. Its k-mesh is 3×3 for structures and 3×3 for energies, which are extrapolated from a Gaussian smearing of 0.2 eV. Each energy had a search for lower electronic states. rev-vdW-DF2's also tested for a magnet, and the other methods have spin only where it found one. Wavenumbers are with the slab held still, so by the reduced mass the stretch of a bond to one of its atoms is too low, by up to about half where that atom is much the lighter. Reactants and products are each at their lowest found, and apart, from runs that aren't among those timed here. For a metal complex that any cycle doses, a whole silane, H2, O2, O3 and N2O, that is only among the forms in which it lands from the gas. Free molecules and solids were relaxed in rev-vdW-DF2 too, in cells and meshes of their own, and each method has one cutoff for them and the slab. Atoms count as bonded within 1.22 times the sum of their covalent radii plus 0.1 Å, and hollows of different stacking aren't told apart.", "search": "The learned potential PET-MAD began 18 scans and 40 guesses with the bonds half made, and refined the lowest, which it also tried at 24 other places. Another learned potential climbed from 32 copies of the lowest tops. DFT tried 4 of the lowest paths, and a lower one may exist. Moves between sites and conformers are taken to be faster than the step. One calculator jumped between all these structures, which is the likely cause of any warning on its trajectory's energy.", "known_errors": ["Against 15 barriers of small molecules on Ru, Rh, Ir and NiAl, derived from measurements (three are those of functionals that match molecular beams, one of them RPBE), the mean absolute error was 0.41 eV (46% of the mean size) in rev-vdW-DF2, 0.50 (55%) in r²SCAN+rVV10, 0.35 (39%) in optB88-vdW and 0.16 (18%) in RPBE. On average rev-vdW-DF2 put the 7 from the gas 0.56 eV (77%) too low, the 5 splittings on the surface 0.29 eV (31%) too low and the 3 recombinations 0.28 eV (22%) too high. In rev-vdW-DF2, 29 differences between them of over 0.2 eV (0.87 on average) were 58% off, and 86% had the right sign. So rev-vdW-DF2 missed our pass mark (0.2 eV and 25%, with differences under 50% off and 85% right in sign). RPBE met it. Trends between faces are barely tested. No measured case had a halogen, a precursor or a large ligand, or was on Mo or a silicide.", "A random 162 steps were searched again on PET-MAD alone, about three times as hard and from another seed. In rev-vdW-DF2 its top was over 0.1 eV lower (about 14% of a typical barrier) in 24, and that much higher in 11. Only 10 of the lower ones were converged saddles that lead to the products, and those were at most 0.5 eV lower.", "As a test of the program alone, VASP made r²SCAN+rVV10 single points on the same structures for 1099 steps of smaller fragments without spin. Its barriers differed from our DFT code's by a mean 0.004 eV (0.6% of their mean size), and by at most 0.03."], "outcome": "The top is a saddle that was converged on DFT's forces, with a negative curvature along its mode. DFT relaxations from its two sides gave the structures before and after it. Those could stop at 0.05 eV/Å, so either may be a shelf and no true minimum.", "top_above_the_reactants_eV": {"rev-vdW-DF2": 0.68, "r²SCAN+rVV10": 0.62, "optB88-vdW": 0.79, "RPBE": 1.08, "range": "0.46 eV, 58% of their mean size (0.17 eV without RPBE)"}, "top_above_the_free_molecule_eV": {"rev-vdW-DF2": 0.14, "r²SCAN+rVV10": -0.08, "optB88-vdW": 0.15, "RPBE": 1.27, "range": "1.35 eV, 329% of their mean size (0.23 eV without RPBE)", "signs": "differ"}, "reaction_energy_eV": {"rev-vdW-DF2": -0.49, "r²SCAN+rVV10": -0.67, "optB88-vdW": -0.29, "RPBE": 0.06, "range": "0.73 eV, 193% of their mean size (0.38 eV without RPBE)", "signs": "differ, but only by RPBE's"}, "rates": {"about": "By transition-state theory, at kT/h over the highest in free energy of the top and the two sides, with no tunnelling, diffusion or count of equivalent paths. Where two fragments meet, a constant is per site, and is to be multiplied by both coverages. The adsorbate's atoms vibrate harmonically on a rigid slab, with imaginary modes and those under 50 cm⁻¹ raised to that, which understates the entropy of what is loosely bound.", "°C": [200, 300, 400], "forward": {"rev-vdW-DF2_zero_point_change_to_the_top_eV": -0.05, "rev-vdW-DF2_prefactor_over_the_top_at_300_°C_per_s": "3.2e+11", "log10_rate_constant_per_s": {"rev-vdW-DF2": [4.9, 6.0, 6.8], "r²SCAN+rVV10": [5.5, 6.5, 7.3], "optB88-vdW": [3.7, 5.1, 6.0], "RPBE": [0.6, 2.5, 3.8], "range": [4.9, 4.0, 3.5], "range_without_RPBE": [1.8, 1.4, 1.3]}}, "backward": {"rev-vdW-DF2_zero_point_change_to_the_top_eV": 0.01, "rev-vdW-DF2_prefactor_over_the_top_at_300_°C_per_s": "1.5e+13", "log10_rate_constant_per_s": {"rev-vdW-DF2": [0.6, 2.8, 4.4], "r²SCAN+rVV10": [-0.6, 1.8, 3.5], "optB88-vdW": [1.6, 3.7, 5.1], "RPBE": [2.2, 4.1, 5.5], "range": [2.8, 2.3, 2.0], "range_without_RPBE": [2.2, 1.9, 1.6]}}, "from_the_gas": {"about": "Of an ideal gas that is trapped at every collision, and then either leaves or takes this step, on 15 sites a nm².", "collisions_per_site_and_s_at_10_Pa": [8400.0, 7600.0, 7100.0], "log10_chance_per_collision": {"rev-vdW-DF2": [-5.9, -5.6, -5.3], "r²SCAN+rVV10": [-3.6, -3.6, -3.7], "optB88-vdW": [-6.0, -5.7, -5.4], "RPBE": [-18.0, -15.6, -13.8], "range": [14.4, 12.0, 10.1], "range_without_RPBE": [2.4, 2.1, 1.7]}}}, "in_rev-vdW-DF2": {"apart": {"SiF(CH3)3*": "F to 1 W", "Si(CH3)3*": "Si to 3 W; C to 1 W (×2); H to 1 W (×2)", "F*": "F to 2 W"}, "along_the_path": {"before": {"eV_against_the_top_on_the_structures_mesh": -0.68, "parting_Si5–F14_Å": 1.68, "bonded": "F to 1 W"}, "top": {"eV_against_the_top_on_the_structures_mesh": 0.0, "parting_Si5–F14_Å": 1.78, "bonded": "Si to 2 W; C to 1 W; H to 1 W; F to 1 W"}, "after": {"eV_against_the_top_on_the_structures_mesh": -1.21, "parting_Si5–F14_Å": 3.57, "bonded": "C to 1 W (×2); H to 1 W (×2); Si to 3 W; F to 2 W"}}, "at_the_top": {"bonds_to_the_slab_Å": {"Si5–W(s)": [3.07, 3.14], "C10–W(s)": [2.63], "H11–W(s)": [2.05], "F14–W(s)": [2.17]}, "own_bonds_Å": {"C1–Si5": 1.88, "Si5–C6": 1.88, "Si5–C10": 1.92, "C10–H11": 1.15, "Si5–F14": 1.78}, "bader_charge_e": -0.32, "bader_charges_e": {"C1": -0.69, "Si5": 2.64, "C6": -0.73, "C10": -0.76, "F14": -0.87}, "work_function_eV": {"clean": 5.02, "with_it": 4.35}, "d_band_centre_of_the_bonded_atoms_when_clean_eV": 0.0, "largest_move_of_a_slab_atom_Å": 0.13, "wavenumbers_cm-1": "131i 33 71 76 89 137 144 185 189 203 223 252 296 369 445 599 636 664 674 738 762 791 809 837 1229 1240 1247 1296 1388 1396 1407 1411 1423 2344 2900 2928 2938 2961 3006 3020 3020 3026", "structure_Å": "C1 0.00 0.00 4.22; H2 -0.93 -0.42 3.82; H3 -0.28 0.71 5.02; H4 0.58 -0.83 4.66; Si5 0.97 0.88 2.87; C6 2.63 1.52 3.48; H7 2.49 1.96 4.48; H8 3.06 2.30 2.83; H9 3.37 0.71 3.57; C10 -0.15 2.42 2.69; H11 -0.39 3.06 1.76; H12 -1.15 2.18 3.08; H13 0.34 3.19 3.31; F14 1.50 -0.68 2.20; W(s) 1.12 -0.53 0.07; W(s) 0.26 2.02 0.12"}}, "notes": ["SiF(CH3)3* is taken as it lands from the gas, with no full bond from its Si to the slab. A form with one may be much lower, and may be the one in which it lands on another face.", "In RPBE the reactant lies above the free molecule at this structure, so that method's rates here mean little."], "run_times": ["a search for a fragment's poses with the learned potential PET-MAD (78 atoms): 402 s on 16 vCPUs (Intel Xeon).", "a search for a step's saddles with the learned potential PET-MAD (78 atoms): 1,607 s on 16 vCPUs (Intel Xeon).", "rev-vdW-DF2 search for a saddle and its ends in our DFT code, with the learned potential PET-MAD choosing the steps, 2 runs (78 atoms): 2,418 to 2,672 s each on 16 vCPUs (AMD EPYC, Intel Xeon).", "rev-vdW-DF2 relaxation of a slab in our DFT code (64 atoms): 78 s on 16 vCPUs (Intel Xeon).", "rev-vdW-DF2 single point on a slab in our DFT code, with a search for lower electronic states, 3 runs (64 to 78 atoms): 122 to 363 s each on 16 vCPUs (AMD EPYC, Intel Xeon).", "r²SCAN+rVV10 single point on a slab in our DFT code, with a search for lower electronic states, 2 runs (64 to 78 atoms): 151 to 493 s each on 16 vCPUs (AMD EPYC, Intel Xeon).", "optB88-vdW single point on a slab in our DFT code, with a search for lower electronic states, 2 runs (64 to 78 atoms): 45 to 143 s each on 16 vCPUs (AMD EPYC, Intel Xeon).", "RPBE single point on a slab in our DFT code, with a search for lower electronic states, 2 runs (64 to 78 atoms): 29 to 130 s each on 16 vCPUs (AMD EPYC, Intel Xeon).", "searches for saddles and their ends with a learned potential, and not DFT (78 atoms): 11 s on one shared H100.", "rev-vdW-DF2 force constants of an adsorbate by finite differences in our DFT code, 3 runs (78 atoms): 1,130 to 4,898 s each on 16 vCPUs (AMD EPYC, Intel Xeon)."]}